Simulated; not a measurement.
{"material": "amorphous SiO₂/largely crystalline HfO₂ with an oxide layer of 50% Ge and 50% Sr", "family": "dipole layers between amorphous silica and largely crystalline hafnia", "design": {"dopant": "Ge", "codopant": "Sr", "share": 50}, "added_cations_1e14_per_cm2": {"Ge": 3.63, "Sr": 3.63}, "method": "Learned potentials made this structure. NEP89 quenched the two films, and PET-MAD relaxed them, and then, with every mass set to 25 u, melted the middle of the stack at 5000 K, held it at 3200 K for 4.5 ps, cooled it to 1400 K in 9 ps and then to 100 K, and relaxed it. r²SCAN at 500 eV (PAW, Γ point, dipole correction) then relaxed it for up to 12 steps, towards 0.12 eV/Å. Atoms tagged 0 stayed where the potentials put them, and those tagged 2 moved as one body. The undoped stacks' and crystalline oxides' values were calculated beforehand in the DFT code, with the same PAW files. A threshold shift is the vacuum step of a blank, which is the same stack with a layer of HfO₂, less this stack's.", "check_against_measurements": "This method missed its check: for six elements, differences between mean shifts were 0.32 V off, where 0.25 was allowed and predicting no change gives 0.44. That supports a large change's direction, and not its size. The other quantities are unchecked. No measured shift was compared for Ge. Measured with Sr alone, in other stacks: the most negative of five caps of unknown dose (Kirsch et al., Applied Physics Letters, 2008), whose shifts were 0.25 to 0.6 V in size (Sivasubramani et al., VLSI Symposium 2007).", "limits": "There is no silicon channel, gate metal or fixed charge, and the layer was put at the interface by hand. The potentials have no explicit long-range electrostatics. PET-MAD's energies favour large dipoles more than r²SCAN's do, so it probably exaggerates differences between layers. The slab's free faces can set its gap. The melt's height is fixed by an assumed volume for each oxide, which the added thickness mostly repeats.", "note": "This is one small glass. Its step scatters from glass to glass by 0.6 to 1.2 V, depending on the layer, so only the mean of many is a prediction. A state's shares are as the DFT code divides it among the atoms, and another division would give other shares.", "zero_of_the_shifts": "The blank only adds HfO₂ to HfO₂, which should shift nothing, yet its vacuum step lies 0.26 ± 0.05 V from that of the stack with no layer, for an unknown cause. So the zero of these shifts is unsure by about that much, and those from the blank were mostly more negative than the measured ones.", "threshold_shift_of_all_cells_V": {"mean": -0.64, "standard_error": 0.074, "cells": 128, "mean_from_the_stack_with_no_layer": -0.375}, "r2SCAN": {"vacuum_step_hafnia_less_silica_eV": -0.642, "slab_gap_eV": 4.295, "highest_filled_state_shares": {"O": 0.94, "Si": 0.0, "Hf": 0.06, "Ge": 0.0, "Sr": 0.0}, "lowest_empty_state_shares": {"O": 0.4, "Si": 0.0, "Hf": 0.57, "Ge": 0.01, "Sr": 0.01}, "threshold_shift_V": -1.286, "largest_force_left_eV_per_angstrom": 0.387, "dopants": {"Ge": {"effective_coordination_number": 3.94, "oxygen_bond_angstrom": 1.757, "share_of_its_oxygens_on_Si": 0.0, "share_of_its_oxygens_on_Hf": 0.8}, "Sr": {"effective_coordination_number": 5.34, "oxygen_bond_angstrom": 2.588, "share_of_its_oxygens_on_Si": 0.19, "share_of_its_oxygens_on_Hf": 0.71}}, "Si_O_Si_bridges": 45, "oxygens_on_one_Si": 6, "O_O_bonds": 0}, "structure_from_the_learned_potentials": {"cell_angstrom": [10.5, 10.5, 29.0], "elements": "O O O O Si O O Si Si Si O O Si O O O O Si Si O O O O O Si Si O Si O O O O O Si Si Si O Si Si Si Si O O O O O O Si O O O O O O O O O O Si Si Si O O Si O O Si O O O Si O O O O O Hf O O Hf O O O O Hf O O O O O O O Hf O Hf O Hf O O Hf O O Hf Hf Hf Hf O Hf Hf O O Hf O O Hf O O O O O O Hf Hf O Hf O O O O O Hf Hf Hf O O Hf O Hf O O Hf O O O Ge O O Sr O Ge Ge O O Ge O O Sr O O O O O Sr Sr", "tags": "10110100000110001001000101100101011111111000110110010101111011101001000121111222212212211111221112221112111221121212212121112112121222221221122211111111111111111111", "positions_angstrom": [[2.645, 7.123, 10.029], [8.428, 9.501, 7.517], [1.172, 2.66, 9.751], [4.832, 5.18, 14.166], [6.46, 1.243, 6.04], [10.258, 6.23, 13.177], [7.334, 5.438, 5.757], [0.918, 10.482, 6.554], [5.293, 10.36, 8.285], [8.407, 6.592, 6.216], [3.147, 2.494, 6.123], [6.994, 6.552, 11.815], [6.542, 7.905, 11.036], [2.041, 4.934, 6.094], [6.105, 4.55, 8.007], [6.341, 0.931, 7.633], [5.173, 10.406, 9.88], [0.314, 2.493, 8.367], [7.405, 8.448, 8.212], [1.664, 10.136, 10.241], [0.814, 1.424, 7.277], [8.409, 8.034, 5.385], [5.873, 8.886, 7.824], [4.53, 5.182, 10.222], [0.693, 5.272, 6.961], [5.103, 10.316, 11.499], [5.452, 1.31, 12.042], [3.574, 0.929, 6.168], [9.287, 2.164, 8.76], [5.332, 2.781, 9.818], [3.861, 0.274, 7.644], [3.626, 9.906, 12.014], [2.281, 0.068, 5.656], [0.47, 9.509, 9.347], [10.362, 5.117, 12.012], [7.423, 5.048, 12.357], [3.649, 6.592, 12.348], [1.133, 6.731, 9.68], [9.024, 1.3, 10.101], [4.102, 6.585, 13.908], [2.053, 10.369, 11.827], [7.872, 6.982, 7.708], [10.147, 10.115, 5.606], [5.003, 0.852, 5.37], [6.316, 9.261, 11.971], [0.16, 8.005, 9.821], [0.218, 3.897, 7.626], [6.229, 2.398, 11.118], [2.019, 1.521, 12.004], [9.927, 5.966, 6.19], [1.153, 6.205, 8.189], [5.092, 7.663, 10.4], [7.592, 0.254, 5.38], [3.867, 0.693, 20.015], [3.555, 4.084, 8.134], [6.507, 3.776, 11.926], [8.842, 4.696, 11.648], [2.735, 6.606, 14.853], [0.888, 2.448, 11.346], [6.264, 4.364, 6.375], [3.955, 6.587, 10.772], [9.592, 10.316, 9.754], [7.571, 5.147, 13.982], [4.898, 4.13, 9.048], [9.924, 1.705, 11.416], [6.743, 2.852, 5.926], [3.355, 4.049, 6.508], [0.707, 3.737, 12.336], [0.94, 9.397, 7.758], [4.732, 4.597, 5.82], [8.635, 9.6, 5.907], [7.535, 8.362, 9.842], [4.899, 9.317, 21.814], [3.558, 4.047, 19.964], [3.105, 6.24, 18.064], [6.211, 10.448, 15.566], [7.931, 5.868, 19.497], [7.668, 0.57, 23.574], [2.37, 9.315, 21.608], [1.128, 2.317, 23.196], [7.667, 7.573, 23.586], [9.922, 2.714, 17.51], [7.667, 4.066, 23.58], [5.224, 4.071, 23.623], [4.481, 9.356, 19.052], [5.224, 7.565, 23.625], [4.903, 2.319, 21.809], [4.916, 7.904, 14.358], [6.27, 10.331, 19.087], [6.222, 4.928, 19.073], [6.464, 6.379, 16.404], [4.157, 7.607, 19.946], [6.373, 2.318, 23.203], [10.146, 9.316, 21.817], [6.31, 8.453, 15.755], [4.552, 4.747, 16.834], [7.942, 9.245, 19.281], [5.226, 0.57, 23.625], [7.619, 5.826, 21.625], [6.371, 9.317, 23.206], [8.04, 1.563, 14.188], [8.832, 0.653, 19.954], [1.167, 9.262, 19.59], [1.122, 5.818, 23.199], [6.099, 4.57, 15.587], [9.995, 2.294, 19.488], [8.84, 3.964, 19.981], [3.785, 7.567, 22.094], [6.367, 5.818, 23.206], [7.999, 8.026, 14.575], [2.583, 9.445, 18.329], [9.032, 7.569, 22.107], [5.059, 2.458, 15.044], [7.617, 9.319, 21.621], [1.93, 5.551, 19.531], [4.902, 5.819, 21.806], [10.48, 4.071, 23.627], [6.691, 7.509, 19.107], [2.421, 7.57, 23.572], [10.143, 10.224, 15.523], [10.148, 5.821, 21.813], [2.668, 2.253, 19.438], [5.154, 6.403, 18.223], [1.049, 0.976, 19.573], [3.788, 4.068, 22.091], [3.622, 2.12, 17.658], [4.951, 8.371, 17.319], [2.374, 2.32, 21.608], [1.049, 3.636, 19.634], [2.421, 4.064, 23.565], [2.677, 5.24, 16.31], [3.79, 0.568, 22.091], [9.036, 4.069, 22.106], [10.481, 0.569, 23.626], [10.15, 2.321, 21.813], [1.126, 9.315, 23.198], [8.941, 7.596, 20.069], [9.038, 0.569, 22.103], [2.421, 0.565, 23.562], [1.112, 7.314, 19.766], [9.174, 6.395, 14.812], [2.372, 5.824, 21.612], [10.479, 7.566, 23.63], [7.623, 2.323, 21.619], [9.968, 4.444, 17.166], [8.794, 5.581, 17.69], [1.048, 5.113, 17.561], [2.018, 9.064, 15.092], [0.598, 5.618, 10.687], [3.499, 2.087, 15.884], [6.714, 1.598, 15.3], [10.059, 9.379, 18.347], [2.545, 0.806, 15.29], [9.618, 9.034, 16.661], [7.046, 2.922, 16.472], [9.932, 4.557, 15.426], [8.923, 9.975, 13.306], [7.522, 1.53, 10.599], [1.05, 9.712, 12.87], [2.37, 3.443, 15.549], [7.927, 8.937, 17.164], [10.356, 7.56, 15.993], [6.214, 2.395, 19.391], [0.219, 2.096, 15.026]]}, "structure_after_r2SCAN": {"cell_angstrom": [10.5, 10.5, 29.0], "elements": "O O O O Si O O Si Si Si O O Si O O O O Si Si O O O O O Si Si O Si O O O O O Si Si Si O Si Si Si Si O O O O O O Si O O O O O O O O O O Si Si Si O O Si O O Si O O O Si O O O O O Hf O O Hf O O O O Hf O O O O O O O Hf O Hf O Hf O O Hf O O Hf Hf Hf Hf O Hf Hf O O Hf O O Hf O O O O O O Hf Hf O Hf O O O O O Hf Hf Hf O O Hf O Hf O O Hf O O O Ge O O Sr O Ge Ge O O Ge O O Sr O O O O O Sr Sr", "tags": "10110100000110001001000101100101011111111000110110010101111011101001000121111222212212211111221112221112111221121212212121112112121222221221122211111111111111111111", "positions_angstrom": [[2.773, 7.16, 9.955], [8.428, 9.501, 7.517], [1.209, 2.612, 9.727], [5.113, 4.933, 13.986], [6.46, 1.243, 6.04], [10.36, 6.092, 13.214], [7.334, 5.438, 5.757], [0.918, 10.482, 6.554], [5.293, 10.36, 8.285], [8.407, 6.592, 6.216], [3.147, 2.494, 6.123], [7.129, 6.495, 11.741], [6.631, 7.856, 11.008], [2.041, 4.934, 6.094], [6.105, 4.55, 8.007], [6.341, 0.931, 7.633], [5.199, 10.377, 9.871], [0.314, 2.493, 8.367], [7.405, 8.448, 8.212], [1.783, 10.115, 10.168], [0.814, 1.424, 7.277], [8.409, 8.034, 5.385], [5.873, 8.886, 7.824], [4.546, 5.136, 10.243], [0.693, 5.272, 6.961], [5.207, 10.288, 11.487], [5.53, 1.299, 11.99], [3.574, 0.929, 6.168], [9.287, 2.164, 8.76], [5.315, 2.733, 9.749], [3.861, 0.274, 7.644], [3.734, 9.864, 11.997], [2.281, 0.068, 5.656], [0.544, 9.477, 9.348], [10.525, 5.082, 12.0], [7.656, 4.973, 12.133], [3.808, 6.58, 12.328], [1.251, 6.716, 9.687], [9.057, 1.248, 10.073], [4.414, 6.369, 13.829], [2.172, 10.299, 11.754], [7.872, 6.982, 7.708], [10.147, 10.115, 5.606], [5.003, 0.852, 5.37], [6.377, 9.199, 11.945], [0.26, 7.979, 9.862], [0.218, 3.897, 7.626], [6.288, 2.338, 10.994], [2.029, 1.432, 12.0], [9.927, 5.966, 6.19], [1.153, 6.205, 8.189], [5.213, 7.594, 10.32], [7.592, 0.254, 5.38], [4.466, 0.293, 19.855], [3.555, 4.084, 8.134], [6.711, 3.735, 11.674], [9.06, 4.73, 11.368], [3.101, 6.376, 14.838], [0.92, 2.383, 11.316], [6.264, 4.364, 6.375], [4.042, 6.581, 10.742], [9.672, 10.28, 9.737], [7.881, 4.856, 13.727], [4.898, 4.13, 9.048], [9.948, 1.667, 11.38], [6.743, 2.852, 5.926], [3.355, 4.049, 6.508], [0.795, 3.652, 12.313], [0.94, 9.397, 7.758], [4.732, 4.597, 5.82], [8.635, 9.6, 5.907], [7.613, 8.374, 9.826], [5.516, 8.884, 21.674], [4.141, 3.625, 19.823], [3.608, 5.788, 18.036], [6.447, 10.166, 15.616], [8.516, 5.439, 19.368], [8.285, 0.138, 23.433], [2.987, 8.882, 21.468], [1.745, 1.884, 23.056], [8.284, 7.14, 23.445], [10.428, 2.343, 17.353], [8.284, 3.633, 23.44], [5.841, 3.638, 23.482], [5.024, 8.932, 18.932], [5.841, 7.132, 23.485], [5.52, 1.886, 21.669], [5.3, 7.634, 14.283], [6.811, 9.875, 18.986], [6.82, 4.468, 18.941], [7.318, 5.961, 15.994], [4.775, 7.16, 19.821], [6.99, 1.885, 23.062], [10.763, 8.884, 21.676], [6.72, 8.184, 15.635], [5.134, 4.604, 16.647], [8.5, 8.813, 19.171], [5.843, 0.137, 23.485], [8.236, 5.393, 21.484], [6.988, 8.884, 23.066], [8.238, 1.11, 13.939], [9.405, 0.224, 19.809], [1.674, 8.842, 19.454], [1.739, 5.385, 23.058], [6.527, 4.235, 15.285], [10.568, 1.865, 19.317], [9.454, 3.548, 19.841], [4.402, 7.134, 21.953], [6.984, 5.385, 23.066], [8.334, 7.845, 14.431], [3.131, 9.009, 18.237], [9.649, 7.136, 21.967], [5.402, 2.143, 14.833], [8.234, 8.886, 21.48], [2.424, 5.11, 19.44], [5.518, 5.387, 21.666], [11.097, 3.638, 23.487], [7.284, 7.048, 18.965], [3.038, 7.138, 23.432], [10.514, 9.966, 15.382], [10.765, 5.388, 21.672], [3.245, 1.835, 19.289], [5.661, 5.955, 18.259], [1.623, 0.556, 19.42], [4.404, 3.636, 21.95], [4.054, 1.766, 17.444], [5.498, 7.826, 17.243], [2.991, 1.887, 21.468], [1.618, 3.189, 19.48], [3.038, 3.632, 23.425], [3.188, 4.943, 16.21], [4.406, 0.135, 21.951], [9.652, 3.637, 21.965], [11.098, 0.136, 23.485], [10.767, 1.888, 21.673], [1.743, 8.882, 23.057], [9.534, 7.175, 19.931], [9.655, 0.136, 21.962], [3.038, 0.133, 23.421], [1.674, 6.906, 19.695], [9.254, 6.099, 14.979], [2.988, 5.391, 21.472], [11.096, 7.133, 23.489], [8.24, 1.89, 21.478], [10.479, 4.07, 16.975], [9.357, 5.244, 17.554], [1.541, 4.749, 17.412], [2.262, 8.76, 14.845], [0.898, 5.599, 10.756], [3.862, 1.756, 15.685], [7.014, 1.246, 15.13], [10.579, 8.977, 18.193], [2.882, 0.506, 15.068], [10.03, 8.764, 16.515], [7.447, 2.607, 16.206], [10.239, 4.213, 15.259], [9.252, 9.607, 13.112], [7.526, 1.401, 10.474], [1.199, 9.537, 12.741], [2.811, 3.174, 15.409], [8.354, 8.652, 17.045], [10.669, 7.262, 15.861], [6.833, 1.935, 19.269], [0.62, 1.798, 14.788]]}, "run_times": ["melt and quench of 2 cells with the learned potential PET-MAD, 64 runs (164 atoms): 3,518 to 6,139 s each on 4 vCPUs (AMD EPYC).", "r²SCAN relaxation, 128 runs (164 atoms): 112 to 991 s each on 16 vCPUs (AMD EPYC, Intel Xeon).", "HSE06 single point, 4 runs (164 atoms): 433 to 729 s each on 16 vCPUs (AMD EPYC, Intel Xeon)."]}